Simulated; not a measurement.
{"formula": "YPd2Sn4", "space_group": "Pnma", "property": "plasma frequency and Fermi velocity", "method": {"name": "r²SCAN", "program": "The DFT code and BoltzTraP2 26.3.1", "known_error": "In our tests on 28 metals, its plasma frequencies missed the measured ones by 13% in the median and were mostly too high, most of all in the magnets Fe and FeSn, at 1.7 and 2.6 times the measured."}, "notes": ["BoltzTraP2 interpolated the bands from 1080 irreducible k-points. The sums over the Fermi surface are at 300 K, without spin–orbit coupling. The plasma frequency is Drude's, unscreened. All electrons are taken to have one mean free path λ, which isn't calculated. Correlations that make electrons heavier are left out."], "values": {"plasma_frequency_eV": 2.7, "rms_fermi_velocity_1e5_m_per_s": 4.14, "resistivity_times_mean_free_path_1e-16_ohm_m2": 30.3, "lowest_plasma_frequency_eV": 2.29, "highest_plasma_frequency_eV": 3.22, "resistivity_times_mean_free_path_along_best_axis_1e-16_ohm_m2": 21.7, "resistivity_times_mean_free_path_along_worst_axis_1e-16_ohm_m2": 39.9}, "structure": {"cell": {"a": 19.004, "b": 4.378, "c": 7.518}, "sites": [["Y", "4c", 0.1438, 0.25, 0.0363], ["Pd", "4c", 0.2153, 0.25, 0.5521], ["Pd", "4c", 0.4597, 0.25, 0.7438], ["Sn", "4c", 0.0654, 0.25, 0.4888], ["Sn", "4c", 0.3066, 0.25, 0.2576], ["Sn", "4c", 0.3181, 0.25, 0.8332], ["Sn", "4c", 0.4672, 0.25, 0.3731]], "relaxed_in": "r²SCAN", "starting_structure": "a calculated one from the Alexandria database"}, "ground_state": {"method": "r²SCAN", "program": "dft", "energy_above_hull_meV_per_atom": 52, "magnetic_order": "none"}, "notes_on_the_results": {"notes": ["The plasma frequency is 3.22 eV along b, 2.49 along c and 2.29 along a, with a root mean square of 2.70. On their own k-mesh, these sums have 0.36 states per eV and atom at the Fermi level.", "The resistivity times λ is 21.7 × 10⁻¹⁶ Ω m² along b, 35.8 along c and 39.9 along a, with a harmonic mean of 30.3."]}, "run_times": {"this_property": ["r²SCAN single point with band energies, 10 runs (28 atoms, 84 k-points): from 42 s (bands at 33 k-points) to 6.1 min (bands at 429 k-points) on 16 vCPUs (Intel Xeon), summing to 26 min.", "BoltzTraP2, band interpolation and Boltzmann transport, 5 runs (28 atoms): from 3 s (15 bands, 180 irreducible k-points) to 14 s (15 bands, 1,080 irreducible k-points) on 4 vCPUs (AMD EPYC), summing to 31 s.", "Together these used 7.0 vCPU-hours."]}}